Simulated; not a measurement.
{"formula": "Y8MgAg2", "space_group": "C2/m", "property": "electric field gradients and quadrupole couplings", "method": {"name": "r²SCAN", "program": "dft", "known_error": "In our tests on 74 crystals, none a known magnet or with a U, 83 quadrupole couplings lay typically 10% from the measured ones, but small ones can be far off, and in four salts with nearly degenerate d orbitals Fe's Mössbauer splittings were mostly 1.6 to 3 times too large."}, "notes": ["The gradients are for atoms at rest. Vzz is the tensor's principal value of largest size. A coupling is the size of eQVzz/h, for the isotope's tabulated quadrupole moment Q (Stone, IAEA, INDC(NDS)-0833, 2021). A site's number counts its element's sites in the structure's order.", "The gradients are those of the magnetic state, whose order, uneven filling of the orbitals or slight distortion can give a site a gradient or an asymmetry that the structure's symmetry forbids. Where it makes a site's atoms differ, the largest is given. An NQR line leaves out the hyperfine field of that order, which would split it."], "caution": "Some of these results are doubtful; see the notes after them.", "structure": {"cell": {"a": 17.938, "b": 5.276, "c": 7.129, "beta": 108.83}, "sites": [["Y", "4i", 0.0954, 0, 0.4699], ["Y", "4i", 0.1741, 0, 0.9785], ["Y", "4i", 0.3087, 0, 0.6947], ["Y", "4i", 0.4681, 0, 0.2231], ["Mg", "2a", 0, 0, 0], ["Ag", "4i", 0.3175, 0, 0.2975]], "relaxed_in": "r²SCAN", "starting_structure": "a calculated one from the Alexandria database"}, "values": {"sites": {"Y1": {"Vzz_1e21_V_per_m2": 1.29, "asymmetry": 0.78}, "Y2": {"Vzz_1e21_V_per_m2": -2.88, "asymmetry": 0.05}, "Y3": {"Vzz_1e21_V_per_m2": 3.58, "asymmetry": 0.42}, "Y4": {"Vzz_1e21_V_per_m2": -2.79, "asymmetry": 0.37}, "Mg": {"Vzz_1e21_V_per_m2": 0.14, "asymmetry": 0.52, "Vzz_axis": "at 86° to its shortest bond (to Y)", "isotope": "25Mg", "quadrupole_coupling_size_MHz": 0.675, "highest_NQR_line_MHz": 0.193}, "Ag": {"Vzz_1e21_V_per_m2": -9.51, "asymmetry": 0.33}}}, "ground_state": {"method": "r²SCAN", "program": "dft", "energy_above_hull_meV_per_atom": 35, "magnetic_order": "ferromagnetic", "kind_of_order_is_decided_in_this_method": false}, "notes_on_the_results": {"notes": ["At Y1, Y2, Y3, Y4 and Ag, a coarser mesh of k-points may change the gradient by up to a quarter, or by 0.04 × 10²¹ V/m² where it is small.", "The remaining notes are on the crystal's structure and ground state.", "The crystal's relaxation moved far from the starting structure.", "The magnetic order is undecided, since the lowest states are too close to rank with confidence. DFT often gives a metal weak moments that the real one lacks, so this one's may not be real."]}, "run_times": {"this_property": ["r²SCAN single point with electric field gradients, 2 runs (11 atoms, spin-polarised): 66 s (315 k-points) and 89 s (588 k-points) on 16 vCPUs (AMD EPYC)."]}}